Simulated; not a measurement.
{"series": "Guests put into the same voids of amorphous Co₂₀Fe₆₀B₂₀", "what_changes": "the guest", "about": "These values are gathered from the members' own records, and the series may have further members that aren't given here. A pair of members is compared in the methods that have both. The methods disagree on it if two put it in opposite orders, each by more than any stated margin, and it's otherwise too close to tell if one is within that margin. Signs are counted likewise. A percentage is null where the mean size is within the margin. Agreement between methods doesn't show that they're right.", "quantities": [{"quantity": "the mean solution energy of an extra atom that was put into a void, against its element, in eV", "methods_and_checks": ["Plane-wave PAW DFT, on paths that a learned potential proposed, in cells of 100 to 120 atoms that learned potentials quenched. The other methods are single points on them, and PBEsol's and RPBE's are scaled to their own volumes. This missed its check. In 16 scored cases in Pd–Cu–Si and Fe–Ni–B glasses, the main method's mean barrier was on average 58% from the measured activation energy of diffusion (as tabulated by Faupel et al., Rev. Mod. Phys., 2003), and too low in all, where our mark was 25%. So these single hops' barriers and rates shouldn't be taken for those of long-range diffusion. Changes between guests in one glass were off by a mean of 0.84 eV, or 95% of their measured size, and 29 of the 45 over 0.3 eV had the right sign. No solution energy was checked. Sites differ, so in nitrides and carbides a case's mean solution energy has a standard error of about 0.24 eV (34% of its typical size), and its mean barrier one of 0.23 eV (18%). In other hosts those are 0.16 eV (26%) and 0.18 eV (16%)."], "members": [{"member": "Li"}, {"member": "Be"}, {"member": "B"}, {"member": "Na"}, {"member": "Mg"}, {"member": "Al"}, {"member": "Si"}, {"member": "P"}, {"member": "K"}, {"member": "Ti"}, {"member": "V"}, {"member": "Cr"}, {"member": "Mn"}, {"member": "Fe"}, {"member": "Co"}, {"member": "Ni"}, {"member": "Zn"}, {"member": "Ga"}, {"member": "Ge"}, {"member": "Y"}, {"member": "Zr"}, {"member": "Nb"}, {"member": "Mo"}, {"member": "Ru"}, {"member": "Rh"}, {"member": "Pd"}, {"member": "Ag"}, {"member": "In"}, {"member": "Sn"}, {"member": "Sb"}, {"member": "La"}, {"member": "Hf"}, {"member": "Ta"}, {"member": "W"}, {"member": "Re"}, {"member": "Ir"}, {"member": "Pt"}, {"member": "Au"}, {"member": "Bi"}]}, {"quantity": "the mean barrier of the lowest single hop that was found from where it came to rest, in eV", "methods_and_checks": ["Plane-wave PAW DFT, on paths that a learned potential proposed, in cells of 100 to 120 atoms that learned potentials quenched. The other methods are single points on them, and PBEsol's and RPBE's are scaled to their own volumes. This missed its check. In 16 scored cases in Pd–Cu–Si and Fe–Ni–B glasses, the main method's mean barrier was on average 58% from the measured activation energy of diffusion (as tabulated by Faupel et al., Rev. Mod. Phys., 2003), and too low in all, where our mark was 25%. So these single hops' barriers and rates shouldn't be taken for those of long-range diffusion. Changes between guests in one glass were off by a mean of 0.84 eV, or 95% of their measured size, and 29 of the 45 over 0.3 eV had the right sign. No solution energy was checked. Sites differ, so in nitrides and carbides a case's mean solution energy has a standard error of about 0.24 eV (34% of its typical size), and its mean barrier one of 0.23 eV (18%). In other hosts those are 0.16 eV (26%) and 0.18 eV (16%)."], "members": [{"member": "Li"}, {"member": "Be"}, {"member": "B"}, {"member": "Na"}, {"member": "Mg"}, {"member": "Al"}, {"member": "Si"}, {"member": "P"}, {"member": "K"}, {"member": "Ti"}, {"member": "V"}, {"member": "Cr"}, {"member": "Mn"}, {"member": "Fe"}, {"member": "Co"}, {"member": "Ni"}, {"member": "Zn"}, {"member": "Ga"}, {"member": "Ge"}, {"member": "Y"}, {"member": "Zr"}, {"member": "Nb"}, {"member": "Mo"}, {"member": "Ru"}, {"member": "Rh"}, {"member": "Pd"}, {"member": "Ag"}, {"member": "In"}, {"member": "Sn"}, {"member": "Sb"}, {"member": "La"}, {"member": "Hf"}, {"member": "Ta"}, {"member": "W"}, {"member": "Re"}, {"member": "Ir"}, {"member": "Pt"}, {"member": "Au"}, {"member": "Bi"}]}, {"quantity": "the mean energy at that hop's top, against the guest's element, in eV", "methods_and_checks": ["Plane-wave PAW DFT, on paths that a learned potential proposed, in cells of 100 to 120 atoms that learned potentials quenched. The other methods are single points on them, and PBEsol's and RPBE's are scaled to their own volumes. This missed its check. In 16 scored cases in Pd–Cu–Si and Fe–Ni–B glasses, the main method's mean barrier was on average 58% from the measured activation energy of diffusion (as tabulated by Faupel et al., Rev. Mod. Phys., 2003), and too low in all, where our mark was 25%. So these single hops' barriers and rates shouldn't be taken for those of long-range diffusion. Changes between guests in one glass were off by a mean of 0.84 eV, or 95% of their measured size, and 29 of the 45 over 0.3 eV had the right sign. No solution energy was checked. Sites differ, so in nitrides and carbides a case's mean solution energy has a standard error of about 0.24 eV (34% of its typical size), and its mean barrier one of 0.23 eV (18%). In other hosts those are 0.16 eV (26%) and 0.18 eV (16%)."], "members": [{"member": "Li"}, {"member": "Be"}, {"member": "B"}, {"member": "Na"}, {"member": "Mg"}, {"member": "Al"}, {"member": "Si"}, {"member": "P"}, {"member": "K"}, {"member": "Ti"}, {"member": "V"}, {"member": "Cr"}, {"member": "Mn"}, {"member": "Fe"}, {"member": "Co"}, {"member": "Ni"}, {"member": "Zn"}, {"member": "Ga"}, {"member": "Ge"}, {"member": "Y"}, {"member": "Zr"}, {"member": "Nb"}, {"member": "Mo"}, {"member": "Ru"}, {"member": "Rh"}, {"member": "Pd"}, {"member": "Ag"}, {"member": "In"}, {"member": "Sn"}, {"member": "Sb"}, {"member": "La"}, {"member": "Hf"}, {"member": "Ta"}, {"member": "W"}, {"member": "Re"}, {"member": "Ir"}, {"member": "Pt"}, {"member": "Au"}, {"member": "Bi"}]}]}